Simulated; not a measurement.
{"series": "on α-cristobalite SiO₂(101) with 4.9 single silanols per nm²: a surface O displaces CO from M(CO)₆", "what_changes": "the central atom M", "about": "These values are gathered from the members' own records, and the series may have further members that aren't given here. A pair of members is compared in the methods that have both. The methods disagree on it if two put it in opposite orders, each by more than any stated margin, and it's otherwise too close to tell if one is within that margin. Signs are counted likewise. A percentage is null where the mean size is within the margin. Agreement between methods doesn't show that they're right.", "quantities": [{"quantity": "the barrier from the lowest earlier minimum on the surface to the saddle, in eV", "methods_and_checks": ["Plane-wave PAW DFT on slabs in the DFT code, with no zero-point terms. A learned potential proposed the structures, r²SCAN+rVV10 converged them, and any other method is a single point on those. This sort of step hasn't been checked against measurements. Where 17 of our saddles' energies from the gas were set against experiments, mostly for small molecules on silicon and metals, r²SCAN+rVV10 was off by 0.38 eV on average (70% of their mean size), and too low in 16. On the same structures the error was 0.30 eV (55%) in rev-vdW-DF2, 0.28 eV (51%) in RPBE. RPBE has no dispersion term, so can put a state that dispersion binds, as it does a large adsorbed molecule, far too high. The methods' agreement is therefore also counted without it."], "members": [{"member": "Cr", "r²SCAN+rVV10": 1.68, "HSE06-D3(BJ)": 1.64, "rev-vdW-DF2": 1.67, "RPBE": 1.71, "ωB97M-V": 1.49}, {"member": "Mo", "r²SCAN+rVV10": 1.32, "HSE06-D3(BJ)": 1.34, "rev-vdW-DF2": 1.33, "RPBE": 1.49, "ωB97M-V": 1.32}, {"member": "W", "r²SCAN+rVV10": 1.53, "HSE06-D3(BJ)": 1.54, "rev-vdW-DF2": 1.49, "RPBE": 1.4, "ωB97M-V": 1.56}], "agreement": {"margin": 0.03, "all methods but RPBE": {"on_each_member's_sign": {"agree": 3, "disagree": 0}, "on_each_pair's_order": {"agree": 2, "disagree": 1}}, "all methods": {"on_each_member's_sign": {"agree": 3, "disagree": 0}, "on_each_pair's_order": {"agree": 1, "disagree": 2}}, "HSE06-D3(BJ) against r²SCAN+rVV10": {"on_each_member's_sign": {"agree": 3, "disagree": 0}, "on_each_pair's_order": {"agree": 3, "disagree": 0}, "mean_difference": -0.00333, "mean_absolute_difference_as_percent_of_the_mean_size": 1.5, "mean_absolute_difference_in_changes_between_members_as_percent_of_their_mean_size": 16.7}, "rev-vdW-DF2 against r²SCAN+rVV10": {"on_each_member's_sign": {"agree": 3, "disagree": 0}, "on_each_pair's_order": {"agree": 3, "disagree": 0}, "mean_difference": -0.0133, "mean_absolute_difference_as_percent_of_the_mean_size": 1.3, "mean_absolute_difference_in_changes_between_members_as_percent_of_their_mean_size": 13.9}, "ωB97M-V against r²SCAN+rVV10": {"on_each_member's_sign": {"agree": 3, "disagree": 0}, "on_each_pair's_order": {"agree": 2, "disagree": 1}, "mean_difference": -0.0533, "mean_absolute_difference_as_percent_of_the_mean_size": 4.9, "mean_absolute_difference_in_changes_between_members_as_percent_of_their_mean_size": 61.1}, "RPBE against r²SCAN+rVV10": {"on_each_member's_sign": {"agree": 3, "disagree": 0}, "on_each_pair's_order": {"agree": 2, "disagree": 1}, "mean_difference": 0.0233, "mean_absolute_difference_as_percent_of_the_mean_size": 7.3, "mean_absolute_difference_in_changes_between_members_as_percent_of_their_mean_size": 83.3}}}, {"quantity": "the largest rise on the whole way from the reactants to the products, any desorption included, in eV", "methods_and_checks": ["Plane-wave PAW DFT on slabs in the DFT code, with no zero-point terms. A learned potential proposed the structures, r²SCAN+rVV10 converged them, and any other method is a single point on those. This sort of step hasn't been checked against measurements. Where 17 of our saddles' energies from the gas were set against experiments, mostly for small molecules on silicon and metals, r²SCAN+rVV10 was off by 0.38 eV on average (70% of their mean size), and too low in 16. On the same structures the error was 0.30 eV (55%) in rev-vdW-DF2, 0.28 eV (51%) in RPBE. RPBE has no dispersion term, so can put a state that dispersion binds, as it does a large adsorbed molecule, far too high. The methods' agreement is therefore also counted without it."], "members": [{"member": "Cr", "r²SCAN+rVV10": 1.68, "HSE06-D3(BJ)": 1.64, "rev-vdW-DF2": 1.67, "RPBE": 1.99, "ωB97M-V": 1.49}, {"member": "Mo", "r²SCAN+rVV10": 1.32, "HSE06-D3(BJ)": 1.34, "rev-vdW-DF2": 1.33, "RPBE": 1.8, "ωB97M-V": 1.32}, {"member": "W", "r²SCAN+rVV10": 1.53, "HSE06-D3(BJ)": 1.54, "rev-vdW-DF2": 1.49, "RPBE": 1.7, "ωB97M-V": 1.56}], "agreement": {"margin": 0.03, "all methods but RPBE": {"on_each_member's_sign": {"agree": 3, "disagree": 0}, "on_each_pair's_order": {"agree": 2, "disagree": 1}}, "all methods": {"on_each_member's_sign": {"agree": 3, "disagree": 0}, "on_each_pair's_order": {"agree": 1, "disagree": 2}}, "HSE06-D3(BJ) against r²SCAN+rVV10": {"on_each_member's_sign": {"agree": 3, "disagree": 0}, "on_each_pair's_order": {"agree": 3, "disagree": 0}, "mean_difference": -0.00333, "mean_absolute_difference_as_percent_of_the_mean_size": 1.5, "mean_absolute_difference_in_changes_between_members_as_percent_of_their_mean_size": 16.7}, "rev-vdW-DF2 against r²SCAN+rVV10": {"on_each_member's_sign": {"agree": 3, "disagree": 0}, "on_each_pair's_order": {"agree": 3, "disagree": 0}, "mean_difference": -0.0133, "mean_absolute_difference_as_percent_of_the_mean_size": 1.3, "mean_absolute_difference_in_changes_between_members_as_percent_of_their_mean_size": 13.9}, "ωB97M-V against r²SCAN+rVV10": {"on_each_member's_sign": {"agree": 3, "disagree": 0}, "on_each_pair's_order": {"agree": 2, "disagree": 1}, "mean_difference": -0.0533, "mean_absolute_difference_as_percent_of_the_mean_size": 4.9, "mean_absolute_difference_in_changes_between_members_as_percent_of_their_mean_size": 61.1}, "RPBE against r²SCAN+rVV10": {"on_each_member's_sign": {"agree": 3, "disagree": 0}, "on_each_pair's_order": {"agree": 2, "disagree": 1}, "mean_difference": 0.32, "mean_absolute_difference_as_percent_of_the_mean_size": 21.2, "mean_absolute_difference_in_changes_between_members_as_percent_of_their_mean_size": 86.1}}}, {"quantity": "the saddle's energy from the gas, in eV", "methods_and_checks": ["Plane-wave PAW DFT on slabs in the DFT code, with no zero-point terms. A learned potential proposed the structures, r²SCAN+rVV10 converged them, and any other method is a single point on those. This sort of step hasn't been checked against measurements. Where 17 of our saddles' energies from the gas were set against experiments, mostly for small molecules on silicon and metals, r²SCAN+rVV10 was off by 0.38 eV on average (70% of their mean size), and too low in 16. On the same structures the error was 0.30 eV (55%) in rev-vdW-DF2, 0.28 eV (51%) in RPBE. RPBE has no dispersion term, so can put a state that dispersion binds, as it does a large adsorbed molecule, far too high. The methods' agreement is therefore also counted without it."], "members": [{"member": "Cr", "r²SCAN+rVV10": 1.14, "HSE06-D3(BJ)": 1.05, "rev-vdW-DF2": 1.26, "RPBE": 1.99, "ωB97M-V": 0.94}, {"member": "Mo", "r²SCAN+rVV10": 0.76, "HSE06-D3(BJ)": 0.73, "rev-vdW-DF2": 0.9, "RPBE": 1.8, "ωB97M-V": 0.75}, {"member": "W", "r²SCAN+rVV10": 0.97, "HSE06-D3(BJ)": 0.91, "rev-vdW-DF2": 1.06, "RPBE": 1.7, "ωB97M-V": 0.98}], "agreement": {"margin": 0.03, "all methods but RPBE": {"on_each_member's_sign": {"agree": 3, "disagree": 0}, "on_each_pair's_order": {"agree": 2, "disagree": 1}}, "all methods": {"on_each_member's_sign": {"agree": 3, "disagree": 0}, "on_each_pair's_order": {"agree": 1, "disagree": 2}}, "HSE06-D3(BJ) against r²SCAN+rVV10": {"on_each_member's_sign": {"agree": 3, "disagree": 0}, "on_each_pair's_order": {"agree": 3, "disagree": 0}, "mean_difference": -0.06, "mean_absolute_difference_as_percent_of_the_mean_size": 6.3, "mean_absolute_difference_in_changes_between_members_as_percent_of_their_mean_size": 15.8}, "rev-vdW-DF2 against r²SCAN+rVV10": {"on_each_member's_sign": {"agree": 3, "disagree": 0}, "on_each_pair's_order": {"agree": 3, "disagree": 0}, "mean_difference": 0.117, "mean_absolute_difference_as_percent_of_the_mean_size": 12.2, "mean_absolute_difference_in_changes_between_members_as_percent_of_their_mean_size": 13.2}, "ωB97M-V against r²SCAN+rVV10": {"on_each_member's_sign": {"agree": 3, "disagree": 0}, "on_each_pair's_order": {"agree": 2, "disagree": 1}, "mean_difference": -0.0667, "mean_absolute_difference_as_percent_of_the_mean_size": 7.7, "mean_absolute_difference_in_changes_between_members_as_percent_of_their_mean_size": 55.3}, "RPBE against r²SCAN+rVV10": {"on_each_member's_sign": {"agree": 3, "disagree": 0}, "on_each_pair's_order": {"agree": 2, "disagree": 1}, "mean_difference": 0.873, "mean_absolute_difference_as_percent_of_the_mean_size": 91.3, "mean_absolute_difference_in_changes_between_members_as_percent_of_their_mean_size": 81.6}}}, {"quantity": "the adsorption energy, in eV", "methods_and_checks": ["Plane-wave PAW DFT on slabs in the DFT code, with no zero-point terms. A learned potential proposed the structures, r²SCAN+rVV10 converged them, and any other method is a single point on those. This sort of step hasn't been checked against measurements. Where 17 of our saddles' energies from the gas were set against experiments, mostly for small molecules on silicon and metals, r²SCAN+rVV10 was off by 0.38 eV on average (70% of their mean size), and too low in 16. On the same structures the error was 0.30 eV (55%) in rev-vdW-DF2, 0.28 eV (51%) in RPBE. RPBE has no dispersion term, so can put a state that dispersion binds, as it does a large adsorbed molecule, far too high. The methods' agreement is therefore also counted without it."], "members": [{"member": "Cr", "r²SCAN+rVV10": -0.54, "HSE06-D3(BJ)": -0.58, "rev-vdW-DF2": -0.41, "RPBE": 0.29, "ωB97M-V": -0.55}, {"member": "Mo", "r²SCAN+rVV10": -0.55, "HSE06-D3(BJ)": -0.61, "rev-vdW-DF2": -0.43, "RPBE": 0.31, "ωB97M-V": -0.57}, {"member": "W", "r²SCAN+rVV10": -0.56, "HSE06-D3(BJ)": -0.62, "rev-vdW-DF2": -0.43, "RPBE": 0.3, "ωB97M-V": -0.58}], "agreement": {"margin": 0.03, "all methods but RPBE": {"on_each_member's_sign": {"agree": 3, "disagree": 0}, "on_each_pair's_order": {"agree": 0, "disagree": 0, "too_close_to_tell": 3}}, "all methods": {"on_each_member's_sign": {"agree": 0, "disagree": 3}, "on_each_pair's_order": {"agree": 0, "disagree": 0, "too_close_to_tell": 3}}, "HSE06-D3(BJ) against r²SCAN+rVV10": {"on_each_member's_sign": {"agree": 3, "disagree": 0}, "on_each_pair's_order": {"agree": 0, "disagree": 0, "too_close_to_tell": 3}, "mean_difference": -0.0533, "mean_absolute_difference_as_percent_of_the_mean_size": 9.7, "mean_absolute_difference_in_changes_between_members_as_percent_of_their_mean_size": null}, "rev-vdW-DF2 against r²SCAN+rVV10": {"on_each_member's_sign": {"agree": 3, "disagree": 0}, "on_each_pair's_order": {"agree": 0, "disagree": 0, "too_close_to_tell": 3}, "mean_difference": 0.127, "mean_absolute_difference_as_percent_of_the_mean_size": 23.0, "mean_absolute_difference_in_changes_between_members_as_percent_of_their_mean_size": null}, "ωB97M-V against r²SCAN+rVV10": {"on_each_member's_sign": {"agree": 3, "disagree": 0}, "on_each_pair's_order": {"agree": 0, "disagree": 0, "too_close_to_tell": 3}, "mean_difference": -0.0167, "mean_absolute_difference_as_percent_of_the_mean_size": 3.0, "mean_absolute_difference_in_changes_between_members_as_percent_of_their_mean_size": null}, "RPBE against r²SCAN+rVV10": {"on_each_member's_sign": {"agree": 0, "disagree": 3}, "on_each_pair's_order": {"agree": 0, "disagree": 0, "too_close_to_tell": 3}, "mean_difference": 0.85, "mean_absolute_difference_as_percent_of_the_mean_size": 154.5, "mean_absolute_difference_in_changes_between_members_as_percent_of_their_mean_size": null}}}, {"quantity": "the reaction energy, in eV", "methods_and_checks": ["Plane-wave PAW DFT on slabs in the DFT code, with no zero-point terms. A learned potential proposed the structures, r²SCAN+rVV10 converged them, and any other method is a single point on those. This sort of step hasn't been checked against measurements. Where 17 of our saddles' energies from the gas were set against experiments, mostly for small molecules on silicon and metals, r²SCAN+rVV10 was off by 0.38 eV on average (70% of their mean size), and too low in 16. On the same structures the error was 0.30 eV (55%) in rev-vdW-DF2, 0.28 eV (51%) in RPBE. RPBE has no dispersion term, so can put a state that dispersion binds, as it does a large adsorbed molecule, far too high. The methods' agreement is therefore also counted without it."], "members": [{"member": "Cr", "note": "In RPBE another of its products lies lower.", "r²SCAN+rVV10": 0.65, "HSE06-D3(BJ)": 0.56, "rev-vdW-DF2": 0.75, "RPBE": 1.36, "ωB97M-V": 0.46}, {"member": "Mo", "r²SCAN+rVV10": 0.44, "HSE06-D3(BJ)": 0.34, "rev-vdW-DF2": 0.55, "RPBE": 1.17, "ωB97M-V": 0.31}, {"member": "W", "r²SCAN+rVV10": 0.63, "HSE06-D3(BJ)": 0.51, "rev-vdW-DF2": 0.73, "RPBE": 1.23, "ωB97M-V": 0.48}], "agreement": {"margin": 0.03, "all methods but RPBE": {"on_each_member's_sign": {"agree": 3, "disagree": 0}, "on_each_pair's_order": {"agree": 2, "disagree": 0, "too_close_to_tell": 1}}, "all methods": {"on_each_member's_sign": {"agree": 3, "disagree": 0}, "on_each_pair's_order": {"agree": 2, "disagree": 0, "too_close_to_tell": 1}}, "HSE06-D3(BJ) against r²SCAN+rVV10": {"on_each_member's_sign": {"agree": 3, "disagree": 0}, "on_each_pair's_order": {"agree": 2, "disagree": 0, "too_close_to_tell": 1}, "mean_difference": -0.103, "mean_absolute_difference_as_percent_of_the_mean_size": 18.0, "mean_absolute_difference_in_changes_between_members_as_percent_of_their_mean_size": 14.3}, "rev-vdW-DF2 against r²SCAN+rVV10": {"on_each_member's_sign": {"agree": 3, "disagree": 0}, "on_each_pair's_order": {"agree": 2, "disagree": 0, "too_close_to_tell": 1}, "mean_difference": 0.103, "mean_absolute_difference_as_percent_of_the_mean_size": 18.0, "mean_absolute_difference_in_changes_between_members_as_percent_of_their_mean_size": 4.8}, "ωB97M-V against r²SCAN+rVV10": {"on_each_member's_sign": {"agree": 3, "disagree": 0}, "on_each_pair's_order": {"agree": 2, "disagree": 0, "too_close_to_tell": 1}, "mean_difference": -0.157, "mean_absolute_difference_as_percent_of_the_mean_size": 27.3, "mean_absolute_difference_in_changes_between_members_as_percent_of_their_mean_size": 28.6}, "RPBE against r²SCAN+rVV10": {"on_each_member's_sign": {"agree": 3, "disagree": 0}, "on_each_pair's_order": {"agree": 2, "disagree": 0, "too_close_to_tell": 1}, "mean_difference": 0.68, "mean_absolute_difference_as_percent_of_the_mean_size": 118.6, "mean_absolute_difference_in_changes_between_members_as_percent_of_their_mean_size": 61.9}}}]}